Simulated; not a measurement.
{"formula": "LiZnAs", "space_group": "F-43m", "property": "phonon spectrum", "method": {"name": "harmonic phonons by finite displacements in r²SCAN", "program": "The DFT code for the forces and phonopy 4.13 for the interpolation, with our own scripts for the force constants and sums", "known_error": "In our tests of r²SCAN on insulators without moments, the highest optical frequency at Γ, without any longitudinal shift, was typically 1.3% from the measured one (91 crystals) and the entropy at 298 K 1.2% (62), with nine in ten within about 6 and 4%, but one soft polar mode was 30% too low."}, "notes": ["The force constants are from frozen waves at 11 distinct wavevectors, on a superlattice that is at least 20 Å across.", "The LO–TO splitting is from Born charges and ε∞ found by perturbation theory with r²SCAN.", "The optical frequencies at Γ are without the shift of the longitudinal modes.", "The sums over the modes are given whether or not the crystal survives to each temperature, and leave out anharmonicity and thermal expansion.", "An instability between the calculated wavevectors could be missed, as could a weak one to a uniform strain.", "The Debye temperature is that of a Debye spectrum with the same mean frequency, and can lie far from the usual one, which rests on the sound waves.", "The dispersion's lines are in the reciprocal axes of the conventional cell, and run from Γ up to the wave that doubles the primitive cell. A point with * is interpolated, which is least sure for the lowest branches, and can make a real mode imaginary. At ζ = 0 the longitudinal modes have their shift for that direction.", "The remaining notes are on the crystal's structure and ground state.", "The gap in r²SCAN is typically 20 to 30% too narrow, by our tests."], "caution": "The crystal's structure or ground state is in some doubt; see the notes after the results.", "values": {"has_imaginary_modes": false, "highest_frequency_cm-1": 377, "optical_frequencies_at_gamma_cm-1": [180, 180, 180, 333, 333, 333], "highest_longitudinal_frequency_at_gamma_cm-1": 361, "frequencies_at_zone_boundary_cm-1": {"L": [73, 73, 150, 173, 173, 191, 334, 334, 371], "X": [98, 98, 148, 155, 155, 193, 339, 339, 377]}, "dispersion_cm-1": {"(ζ, 0, 0)": {"ζ = 0": [0, 0, 0, 180, 180, 207, 333, 333, 361], "ζ = 1/4*": [43, 43, 68, 178, 178, 202, 334, 334, 361], "ζ = 1/2": [73, 73, 120, 171, 171, 196, 334, 334, 366], "ζ = 3/4*": [91, 91, 146, 161, 161, 191, 337, 337, 371], "ζ = 1": [98, 98, 148, 155, 155, 193, 339, 339, 377]}, "(ζ, ζ, 0)": {"ζ = 0": [0, 0, 0, 180, 180, 207, 333, 333, 361], "ζ = 1/4": [54, 61, 91, 177, 178, 198, 332, 334, 362], "ζ = 1/2": [87, 98, 134, 167, 173, 190, 333, 340, 357], "ζ = 3/4": [98, 111, 144, 158, 158, 197, 336, 341, 361], "ζ = 1": [98, 98, 148, 155, 155, 193, 339, 339, 377]}, "(ζ, ζ, ζ)": {"ζ = 0": [0, 0, 0, 180, 180, 207, 333, 333, 361], "ζ = 1/8*": [36, 36, 62, 179, 179, 204, 333, 333, 361], "ζ = 1/4*": [60, 60, 114, 177, 177, 195, 333, 333, 363], "ζ = 3/8*": [70, 70, 144, 175, 175, 189, 334, 334, 368], "ζ = 1/2": [73, 73, 150, 173, 173, 191, 334, 334, 371]}}, "density_of_states": {"bin_width_cm-1": 20, "percent_of_modes": [0, 0, 1, 5, 11, 6, 5, 9, 18, 11, 0, 0, 0, 0, 0, 0, 18, 8, 7]}, "mean_frequency_cm-1": 208, "mean_frequency_by_element_cm-1": {"Li": 330, "Zn": 132, "As": 162}, "debye_temperature_of_the_mean_frequency_K": 399, "widest_gap_cm-1": 125, "branch_groups": [{"branches": 5, "range_cm-1": [0, 180], "kinetic_energy_percent": {"Zn": 55, "As": 41}}, {"branches": 1, "range_cm-1": [188, 207], "kinetic_energy_percent": {"As": 75, "Zn": 21}}, {"branches": 3, "range_cm-1": [332, 377], "kinetic_energy_percent": {"Li": 92}}], "zero_point_energy_meV_per_atom": 38.7, "vibrational_free_energy_meV_per_atom": {"50 K": 38, "100 K": 35, "200 K": 20, "298 K": -6, "600 K": -127, "1000 K": -346}, "vibrational_entropy_J_per_K_mol_atoms": {"50 K": 2.5, "100 K": 9.0, "200 K": 20.8, "298 K": 29.5, "600 K": 46.0, "1000 K": 58.5}, "isochoric_heat_capacity_J_per_K_mol_atoms": {"50 K": 5.7, "100 K": 13.4, "200 K": 20.3, "298 K": 22.6, "600 K": 24.3, "1000 K": 24.7}, "isochoric_specific_heat_at_298_K_J_per_g_K": 0.46, "mean_on_site_force_constant_N_per_m": {"Li": 46, "Zn": 76, "As": 133}, "rms_displacement_along_one_axis_at_298_K_Å": {"Li": 0.124, "Zn": 0.098, "As": 0.082}, "rms_displacement_along_one_axis_at_0_K_Å": {"Li": 0.089, "Zn": 0.047, "As": 0.041}}, "structure": {"cell": {"a": 5.905}, "sites": [["Li", "4a", 0, 0, 0], ["Zn", "4b", 0.5, 0.5, 0.5], ["As", "4c", 0.25, 0.25, 0.25]], "relaxed_in": "r²SCAN", "starting_structure": "a calculated one from the Materials Project"}, "ground_state": {"method": "r²SCAN", "program": "dft", "energy_above_hull_meV_per_atom": 0, "magnetic_order": "none"}, "notes_on_the_results": {"notes": ["The zone's boundary is listed only where a wave doubles the cell. The softest mode there has 49% of its kinetic energy on Zn and 47% on As, and moves the atoms mostly across the wavevector.", "The remaining notes are on the crystal's structure and ground state.", "Learned potentials relaxed some other structures of this formula and put them higher, and DFT didn't calculate them, so one may still be lower."]}, "run_times": {"this_property": ["r²SCAN single point, 8 runs: from 6 s (3 atoms, 8×8×8 k-mesh) to 21 s (6 atoms, 256 k-points) on 4 vCPUs (AMD EPYC), summing to 2.0 min.", "r²SCAN single point, 29 runs: from 11 s (12 atoms, 128 k-points) to 24 s (24 atoms, 64 k-points) on 16 vCPUs (AMD EPYC), summing to 8.8 min.", "r²SCAN DFPT permittivity and Born charges with their ground state (3 atoms, 432 k-points, 12×12×12 k-mesh for the density and further k-points of its own for the field's response): 16 s on 4 vCPUs (AMD EPYC).", "phonopy, phonon spectrum and thermal properties from given force constants (3 atoms): 2 s on 4 vCPUs (AMD EPYC).", "phonopy, phonon density of states from given force constants (3 atoms): 2 s on 4 vCPUs (AMD EPYC).", "phonopy, phonon dispersion from given force constants (3 atoms): 1 s on 4 vCPUs (AMD EPYC).", "Together these used 2.5 vCPU-hours."]}}